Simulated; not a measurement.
{"formula": "Cu2ZrIn", "space_group": "P6_3/mmc", "property": "relaxed structure and formation energy", "method": {"name": "r²SCAN", "program": "dft", "known_error": "On alloys and other crystals with few anions or none in our tests, it missed measured formation enthalpies by 0.05 eV per atom and volumes by 1.5% on average. Its competing phases and elements may have used any of our builds. Put on one zero, their energies agreed within 0.13 meV per atom in nine of ten, but about one magnetic run in fifty ended in another state."}, "notes": ["A learned potential took the relaxation's first steps, and DFT finished it. No distortion of lower symmetry was looked for, except any that an order of spins or orbitals brings, so the crystal may be unstable against one.", "The hull is built from a list of measured and predicted phases of these elements, in the same method. Most of those were relaxed by a learned potential and then loosely by DFT, which in a few left the potential's cell as it was.", "In our tests the cohesive energies of 22 transition metals missed by 0.4 eV per atom on average, and a compound carries its elements' errors in proportion.", "The states at the Fermi level are averaged over about 0.1 eV.", "The formation energy is relative to fcc Cu, ω-Zr (lower in r²SCAN than its usual form) and tetragonal In."], "values": {"formation_energy_eV_per_atom": -0.28, "energy_above_hull_meV_per_atom": 0, "cohesive_energy_eV_per_atom": 4.25, "band_gap_eV": 0.0, "states_at_fermi_level_per_eV_per_atom": 0.35, "unenhanced_sommerfeld_coefficient_mJ_per_K2_per_mol_of_atoms": 0.83, "density_g_per_cm3": 8.29, "volume_Å3_per_atom": 16.69, "magnetic_order": "none", "dimensions_of_bonding": 3, "is_polar": false, "nearest_neighbours_Å": {"Cu–Cu": 2.46, "Cu–In": 2.65, "Cu–Zr": 2.79}, "neighbours": {"Cu": "4 Cu (1 at 2.46 and 3 at 2.97 Å), 3 In at 2.65 Å and 4 Zr (1 at 2.79 and 3 at 2.81 Å)", "Zr": "8 Cu (2 at 2.79 and 6 at 2.81 Å) and 6 In at 3.23 Å", "In": "6 Cu at 2.65 Å and 6 Zr at 3.23 Å"}, "lowest_mixture_of_other_formulas": [{"formula": "Zr14Cu51", "space_group": "P-6", "share_of_atoms": 0.503, "formation_energy_eV_per_atom": -0.176, "structure_is_from": "the Materials Project"}, {"formula": "Zr2CuIn5", "space_group": "P4_2/mnm", "share_of_atoms": 0.289, "formation_energy_eV_per_atom": -0.335, "structure_is_by_analogy": true}, {"formula": "ZrCuIn", "space_group": "F-43m", "share_of_atoms": 0.209, "formation_energy_eV_per_atom": -0.331, "structure_is_by_analogy": true}], "energy_above_that_mixture_meV_per_atom": -26}, "measured": ["Measured on ZrInCu2 (Fm-3m): volume 16.15 Å³/atom (diffraction)."], "structure": {"cell": {"a": 4.382, "c": 8.028}, "sites": [["Cu", "4f", "1/3", "2/3", 0.5969], ["Zr", "2c", "1/3", "2/3", 0.25], ["In", "2a", 0, 0, 0]], "relaxed_in": "r²SCAN", "before_relaxation": {"source": "a calculated one from the Alexandria database", "space_group": "P6_3/mmc", "cell": {"a": 4.424, "c": 8.102}, "sites": [["Cu", "4f", "1/3", "2/3", 0.5972], ["Zr", "2c", "1/3", "2/3", 0.25], ["In", "2a", 0, 0, 0]]}}, "notes_on_the_results": {"notes": ["Another structure of this formula, a measured one (COD 1524551) in space group Fm-3m, lies 1 meV per atom below the crystal, which counts as a tie, and its volume is about 2% smaller.", "No lower state came from starting with parallel or opposed spins."]}, "run_times": {"relaxation_and_ground_state": ["The learned potential PET-MAD, first guess at the structure, which DFT may not use (8 atoms): 15 s on 4 vCPUs (AMD EPYC).", "r²SCAN single point, 8 runs (8 atoms): from 7 s (320 k-points, spin-polarised, light settings) to 11 s (726 k-points) on 4 vCPUs (AMD EPYC), summing to 68 s.", "r²SCAN single point, 3 runs (16 atoms, spin-polarised, light settings): from 13 s to 16 s (both of those: 160 k-points) on 16 vCPUs (AMD EPYC), summing to 42 s.", "r²SCAN relaxation (8 atoms, 405 k-points, 6 steps): 15 s on 4 vCPUs (AMD EPYC).", "r²SCAN single point with band energies (8 atoms, 405 k-points, bands at 147 k-points): 17 s on 4 vCPUs (AMD EPYC).", "Together these used 19 vCPU-minutes."]}}